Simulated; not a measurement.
{"formula": "Ta6Mo3Ir", "space_group": "P2_1/m", "property": "relaxed structure and formation energy", "method": {"name": "r²SCAN", "program": "our DFT code", "known_error": "On alloys and other crystals with few anions or none in our tests, it missed measured formation enthalpies by 0.05 eV per atom and volumes by 1.5% on average. Its competing phases and elements may have used any of our builds. Put on one zero, their energies agreed within 0.13 meV per atom in nine of ten, but about one magnetic run in fifty ended in another state."}, "notes": ["A learned potential took the relaxation's first steps, and DFT finished it. No distortion of lower symmetry was looked for, except any that an order of spins or orbitals brings, so the crystal may be unstable against one.", "The values with spin–orbit coupling rest on a further run, with no atom moved. All the others leave it out. In our tests on six compounds, our DFT code and VASP differed by 0.01 eV per atom on average in the coupling's effect on the formation energy.", "The hull is built from a list of measured and predicted phases of these elements, in the same method. Most of those were relaxed by a learned potential and then loosely by DFT, which in a few left the potential's cell as it was.", "In our tests the cohesive energies of 22 transition metals missed by 0.4 eV per atom on average, and a compound carries its elements' errors in proportion.", "The states at the Fermi level are averaged over about 0.1 eV.", "A label such as Ta1 counts that element's sites, in the structure's order.", "The formation energy is relative to bcc Ta, bcc Mo and fcc Ir.", "Our list of phases has no other structure of this formula, so none was compared."], "values": {"formation_energy_eV_per_atom": -0.292, "energy_above_hull_meV_per_atom": 47, "cohesive_energy_eV_per_atom": 7.47, "band_gap_eV": 0.0, "states_at_fermi_level_per_eV_per_atom": 0.51, "unenhanced_sommerfeld_coefficient_mJ_per_K2_per_mol_of_atoms": 1.2, "density_g_per_cm3": 15.53, "volume_Å3_per_atom": 16.74, "magnetic_order": "none", "formation_energy_with_spin_orbit_eV_per_atom": -0.302, "band_gap_with_spin_orbit_eV": 0.0, "states_at_fermi_level_with_spin_orbit_per_eV_per_atom": 0.51, "dimensions_of_bonding": 3, "is_polar": false, "nearest_neighbours_Å": {"Ta–Mo": 2.73, "Ta–Ir": 2.77, "Ta–Ta": 2.79}, "neighbours": {"Ta1": "7 Mo at 2.77 to 2.82 Å and 7 Ta at 2.84 to 3.23 Å", "Ta2 and Ta5": "4 Mo at 2.73 to 2.82 Å, 3 Ir at 2.77 to 2.81 Å and 7 Ta (1 at 2.79 to 2.80 and 6 at 3.14 to 3.26 Å)", "Ta3": "8 Ta at 2.79 to 2.84 Å, 2 Ir at 3.20 Å and 4 Mo (2 at 3.22 and 2 at 3.23 Å)", "Ta4": "4 Mo (1 at 2.74, 2 at 2.77 and 1 at 2.79 Å), 1 Ir at 2.80 Å and 9 Ta (3 at 2.82 and 6 at 3.22 to 3.31 Å)", "Ta6": "5 Mo (1 at 2.75, 3 at 2.77 and 1 at 2.81 Å), 1 Ir at 2.82 Å and 8 Ta at 2.82 to 3.31 Å", "Mo1": "8 Ta at 2.73 to 2.82 Å, 1 Ir at 3.20 Å and 5 Mo (2 at 3.22, 2 at 3.25 and 1 at 3.26 Å)", "Mo2": "11 Ta (8 at 2.77 to 2.82 and 3 at 3.22 to 3.23 Å) and 3 Mo (2 at 3.25 and 1 at 3.26 Å)", "Mo3": "9 Ta (8 at 2.74 to 2.82 and 1 at 3.22 Å), 1 Ir at 3.20 Å and 4 Mo (2 at 3.22 and 2 at 3.23 Å)", "Ir": "10 Ta (8 at 2.77 to 2.82 and 2 at 3.20 Å), 2 Mo at 3.20 Å and 2 Ir at 3.22 Å"}, "lowest_mixture_of_other_formulas": [{"formula": "Ta6Mo5Ir", "space_group": "Immm", "share_of_atoms": 0.4, "formation_energy_eV_per_atom": -0.337, "structure_is_from": "Alexandria"}, {"formula": "Ta3Mo2", "space_group": "R-3m", "share_of_atoms": 0.333, "formation_energy_eV_per_atom": -0.177, "structure_is_from": "Alexandria"}, {"formula": "Ta3Ir", "space_group": "Pm-3n", "share_of_atoms": 0.267, "formation_energy_eV_per_atom": -0.542, "structure_is_by_analogy": true}], "energy_above_that_mixture_meV_per_atom": 47}, "structure": {"cell": {"a": 7.891, "b": 4.569, "c": 9.655, "beta": 105.87}, "sites": [["Ta", "2e", 0.0455, 0.25, 0.3985], ["Ta", "2e", 0.2489, 0.25, 0.9959], ["Ta", "2e", 0.3503, 0.25, 0.2959], ["Ta", "2e", 0.4452, 0.25, 0.5995], ["Ta", "2e", 0.6544, 0.25, 0.1992], ["Ta", "2e", 0.8574, 0.25, 0.8041], ["Mo", "2e", 0.1532, 0.25, 0.7018], ["Mo", "2e", 0.7472, 0.25, 0.5018], ["Mo", "2e", 0.9486, 0.25, 0.0999], ["Ir", "2e", 0.5507, 0.25, 0.9009]], "relaxed_in": "r²SCAN", "before_relaxation": {"source": "a calculated one from the Alexandria database", "space_group": "P2_1/m", "cell": {"a": 7.925, "b": 4.586, "c": 9.712, "beta": 105.94}, "sites": [["Ta", "2e", 0.0453, 0.25, 0.399], ["Ta", "2e", 0.2492, 0.25, 0.9964], ["Ta", "2e", 0.3499, 0.25, 0.2964], ["Ta", "2e", 0.4455, 0.25, 0.5995], ["Ta", "2e", 0.6545, 0.25, 0.1994], ["Ta", "2e", 0.8577, 0.25, 0.8035], ["Mo", "2e", 0.1533, 0.25, 0.7022], ["Mo", "2e", 0.7473, 0.25, 0.5016], ["Mo", "2e", 0.9488, 0.25, 0.0998], ["Ir", "2e", 0.5514, 0.25, 0.9003]]}}, "notes_on_the_results": {"notes": ["No lower state came from starting with parallel spins."]}, "run_times": {"relaxation_and_ground_state": ["The learned potential PET-MAD, first guess at the structure, which DFT may not use (20 atoms): 15 s on 4 vCPUs (AMD EPYC).", "Our DFT code, r²SCAN single point (20 atoms, 32 k-points, spin-polarised): 49 s on 4 vCPUs (Intel Xeon).", "Our DFT code, r²SCAN single point, 4 runs (20 atoms): from 16 s (96 k-points, light settings) to 26 s (96 k-points, spin-polarised, light settings) on 16 vCPUs (Intel Xeon), summing to 84 s.", "Our DFT code, r²SCAN relaxation, 2 runs (20 atoms, 6 steps): 37 s (120 k-points) and 57 s (270 k-points) on 16 vCPUs (Intel Xeon).", "Our DFT code, r²SCAN single point with band energies (20 atoms, 140 k-points, bands at 200 k-points): 45 s on 16 vCPUs (Intel Xeon).", "Our DFT code, r²SCAN single point with density of states (20 atoms, 70 k-points, 560-point k-mesh for the density of states): 21 s on 16 vCPUs (Intel Xeon).", "Our DFT code, r²SCAN+SOC single point with density of states (20 atoms, 70 k-points, 560-point k-mesh for the density of states): 91 s on 16 vCPUs (Intel Xeon).", "Together these used 94 vCPU-minutes."]}}